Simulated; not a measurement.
{"formula": "Lu2O2(CO3)", "space_group": "Fmm2", "property": "band gap", "method": {"name": "HSE06, without phonons or spin–orbit coupling, but for the values that name the coupling", "program": "dft", "known_error": "In our tests on crystals other than halides to which it gave 4 to 6 eV, HSE06 missed 14 measured band gaps by 0.4 eV on average, nearly always too narrow, and 28 edges of absorption by as much, either way."}, "notes": ["HSE06's band edges were sought on its k-mesh, at points where the ground state's bands lie at or near their edges, and where its own levels pointed to a narrower gap. So a place that symmetry doesn't fix is usually taken from those bands, and is only rough.", "Coordinates of k are in the reciprocal axes of the conventional cell."], "structure": {"cell": {"a": 5.411, "b": 13.231, "c": 5.166}, "sites": [["Lu", "8c", 0, 0.1674, 0], ["C", "4a", 0, 0, 0.4377], ["O", "4a", 0, 0, 0.1826], ["O", "8b", 0.25, 0.25, 0.2511], ["O", "8c", 0, 0.0846, 0.5561]], "relaxed_in": "r²SCAN", "starting_structure": "a calculated one, made by putting other elements into a structure from the Materials Project or the Crystallography Open Database and relaxing it with the learned potential PET-OMat"}, "values": {"band_gap_eV": 5.91, "gap_type": "indirect, but nearly direct", "valence_top_at": "near k = (0.47, 1, 0)", "conduction_bottom_at": "near k = (0.4, 0, 0)", "least_direct_gap_eV": 5.92, "least_direct_gap_at": "near k = (0.4, 0, 0)", "band_gap_with_spin_orbit_eV": 5.84}, "ground_state": {"method": "r²SCAN", "program": "dft", "energy_above_hull_meV_per_atom": 30, "band_gap_eV": 4.69, "magnetic_order": "none"}, "notes_on_the_results": {"notes": ["The gap with spin–orbit coupling is HSE06's, less the 0.07 eV that the coupling takes from the gap in r²SCAN on this structure.", "The remaining notes are on the crystal's structure and ground state.", "The crystal lies 30 meV per atom above another structure of this formula, one built by analogy with a form of Dy₂CO₅, in space group Cmcm."]}, "run_times": {"this_property": ["HSE06 single point with band energies (8 atoms, 75 k-points, bands at 7 k-points): 12 s on 16 vCPUs (Intel Xeon).", "r²SCAN+SOC single point with band energies (8 atoms, 100 k-points, with a search for the band edges over many further k-points): 21 s on 16 vCPUs (Intel Xeon).", "Together these used 8.8 vCPU-minutes.", "Of these, the runs added for a study of the band edges with spin–orbit coupling (methods run: r²SCAN+SOC) used 5.6 vCPU-minutes.", "A calculation may also rest on runs that weren't added for it."]}}